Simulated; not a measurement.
{"formula": "BaS2", "space_group": "Immm", "property": "effective masses", "method": {"name": "r²SCAN+rVV10 without spin–orbit coupling or phonons, as the bare bands' conductivity masses, averaged over each edge's carriers at 300 K", "program": "The DFT code and BoltzTraP2 26.3.1", "known_error": "In our tests against HSE06 with spin–orbit coupling, r²SCAN's mean masses were 8% off for the electrons of 12 semiconductors and 13% off for the holes of nine, which were mostly too light."}, "notes": ["A carrier's mass is the harmonic mean over directions.", "The distance to the next band is the least at one k-point, among the states within 0.1 eV of the edge.", "Coordinates of k are in the reciprocal axes of the conventional cell.", "The remaining notes are on the crystal's structure and ground state.", "The gap in r²SCAN+rVV10 is typically 20 to 30% too narrow, by our tests."], "structure": {"cell": {"a": 5.315, "b": 5.622, "c": 6.036}, "sites": [["Ba", "2a", 0, 0, 0], ["S", "4f", 0.3015, 0.5, 0]], "relaxed_in": "r²SCAN+rVV10", "starting_structure": "a calculated one from the Alexandria database"}, "values": {"electron_mass_mₑ": 0.39, "electron_masses_by_direction_mₑ": {"along a": 0.15, "along b": 0.82, "along c": 27}, "electron_density_of_states_mass_mₑ": 1.8, "effective_density_of_conduction_states_at_300_K_per_cm3": 6.1e+19, "conduction_bottom_at": "near k = (0.5, 0, 0)", "distance_to_the_next_conduction_band_eV": 2.14, "hole_mass_mₑ": 0.72, "hole_masses_by_direction_mₑ": {"along a": 0.56, "along b": 0.74, "along c": 0.98}, "hole_density_of_states_mass_mₑ": 1.4, "effective_density_of_valence_states_at_300_K_per_cm3": 4e+19, "valence_top_at": "zone-boundary point k = (0, 0.5, 0.5)", "distance_to_the_next_valence_band_eV": 0.5}, "ground_state": {"method": "r²SCAN+rVV10", "program": "dft", "energy_above_hull_meV_per_atom": 49, "magnetic_order": "none"}, "notes_on_the_results": {"notes": ["The remaining notes are on the crystal's structure and ground state.", "Another structure of this formula, a measured one (COD 2106695) in space group C2/c, lies 43 meV per atom below the crystal."]}, "run_times": {"this_property": ["r²SCAN+rVV10 single point with band energies, 5 runs (3 atoms, 108 k-points): from 7 s (bands at 125 k-points) to 11 s (bands at 320 k-points) on 4 vCPUs (AMD EPYC), summing to 45 s.", "BoltzTraP2, band interpolation and Boltzmann transport (3 atoms, 3 bands, 614 irreducible k-points): 10 s on 4 vCPUs (AMD EPYC).", "Together these used 3.7 vCPU-minutes."]}}